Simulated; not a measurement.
{"material": "amorphous SiO₂/largely crystalline HfO₂ with an oxide layer of 50% B and 50% P", "family": "dipole layers between amorphous silica and largely crystalline hafnia", "design": {"dopant": "P", "codopant": "B", "share": 50}, "added_cations_1e14_per_cm2": {"B": 3.63, "P": 3.63}, "method": "Learned potentials made this structure. NEP89 quenched the two films, and PET-MAD relaxed them, and then, with every mass set to 25 u, melted the middle of the stack at 5000 K, held it at 3200 K for 4.5 ps, cooled it to 1400 K in 9 ps and then to 100 K, and relaxed it. r²SCAN at 500 eV (PAW, Γ point, dipole correction) then relaxed it for up to 12 steps, towards 0.12 eV/Å. Atoms tagged 0 stayed where the potentials put them, and those tagged 2 moved as one body. The undoped stacks' and crystalline oxides' values were calculated beforehand in the DFT code, with the same PAW files. A threshold shift is the vacuum step of a blank, which is the same stack with a layer of HfO₂, less this stack's. In trials with P alone, no chain of bonds joined the silica to the hafnia in 3 of 16 cells. The shift of such a cell is that of two separate faces with the oxide between them, and not of a bonded gate stack.", "check_against_measurements": "This method missed its check: for six elements, differences between mean shifts were 0.32 V off, where 0.25 was allowed and predicting no change gives 0.44. That supports a large change's direction, and not its size. The other quantities are unchecked. No measured shift was compared for B. No measured shift was compared for P.", "limits": "There is no silicon channel, gate metal or fixed charge, and the layer was put at the interface by hand. The potentials have no explicit long-range electrostatics. PET-MAD's energies favour large dipoles more than r²SCAN's do, so it probably exaggerates differences between layers. The slab's free faces can set its gap. The melt's height is fixed by an assumed volume for each oxide, which the added thickness mostly repeats.", "note": "This is one small glass. Its step scatters from glass to glass by 0.6 to 1.2 V, depending on the layer, so only the mean of many is a prediction. A state's shares are as the DFT code divides it among the atoms, and another division would give other shares.", "zero_of_the_shifts": "The blank only adds HfO₂ to HfO₂, which should shift nothing, yet its vacuum step lies 0.26 ± 0.05 V from that of the stack with no layer, for an unknown cause. So the zero of these shifts is unsure by about that much, and those from the blank were mostly more negative than the measured ones.", "threshold_shift_of_all_cells_V": {"mean": -0.343, "standard_error": 0.113, "cells": 126, "mean_from_the_stack_with_no_layer": -0.078}, "r2SCAN": {"vacuum_step_hafnia_less_silica_eV": 0.114, "slab_gap_eV": 3.481, "highest_filled_state_shares": {"O": 0.96, "Si": 0.0, "Hf": 0.04, "P": 0.0, "B": 0.0}, "lowest_empty_state_shares": {"O": 0.43, "Si": 0.02, "Hf": 0.52, "P": 0.01, "B": 0.02}, "threshold_shift_V": -1.575, "largest_force_left_eV_per_angstrom": 0.076, "dopants": {"B": {"effective_coordination_number": 2.95, "oxygen_bond_angstrom": 1.367, "share_of_its_oxygens_on_Si": 0.27, "share_of_its_oxygens_on_Hf": 0.55}, "P": {"effective_coordination_number": 3.91, "oxygen_bond_angstrom": 1.533, "share_of_its_oxygens_on_Si": 0.19, "share_of_its_oxygens_on_Hf": 0.75}}, "Si_O_Si_bridges": 44, "oxygens_on_one_Si": 8, "O_O_bonds": 0}, "structure_from_the_learned_potentials": {"cell_angstrom": [10.5, 10.5, 30.0], "elements": "O Si O O O O O O O O O O O Si Si Si O O Si Si O O O O Si Si O Si Si O Si O Si O O O O Si O Si Si O O O Si O O O O O Si O O O O O O O Si O Si O Si O O Si Si Si Si O O O Hf O O Hf Hf O O O O O O O O O O O O Hf O O O Hf O Hf O O O O O O Hf O Hf O O Hf Hf Hf O O Hf O O O Hf Hf O O O O Hf O Hf Hf O Hf O Hf O Hf O O Hf Hf O O O Hf O O O Hf O O P O O O O O P O O O O P P O O B O O B B O B", "tags": "011001110001000011001101111100011001001110000010100101100001111000110011111211222221112122211112112122211122112122221122112121221122211222111212111111111111111111111111", "positions_angstrom": [[9.02, 7.674, 6.297], [8.383, 9.168, 12.198], [3.27, 6.793, 11.037], [6.569, 7.898, 8.907], [5.704, 0.952, 7.949], [3.307, 8.691, 12.723], [4.968, 6.497, 13.03], [2.685, 1.856, 9.647], [7.184, 9.766, 6.359], [5.627, 4.313, 5.731], [6.888, 3.154, 7.616], [1.344, 3.365, 11.308], [9.786, 10.264, 6.257], [10.114, 6.482, 6.635], [3.222, 9.884, 6.577], [6.782, 3.162, 5.988], [9.231, 8.468, 13.373], [0.058, 6.515, 14.165], [4.653, 4.762, 6.997], [9.652, 3.538, 6.272], [5.894, 6.155, 10.706], [9.566, 4.268, 10.349], [3.261, 10.345, 8.129], [5.852, 2.803, 9.967], [6.219, 5.747, 12.255], [2.286, 6.127, 9.951], [2.062, 9.907, 10.48], [10.189, 9.099, 14.511], [9.175, 4.836, 8.894], [6.327, 1.685, 5.497], [5.993, 0.391, 6.425], [6.921, 10.3, 10.081], [3.072, 9.987, 11.774], [0.166, 2.249, 6.13], [3.303, 5.57, 6.572], [0.908, 5.961, 10.836], [5.41, 5.811, 7.963], [2.508, 6.942, 6.989], [4.537, 10.244, 11.136], [5.491, 2.894, 11.539], [7.643, 8.944, 9.526], [2.224, 7.022, 8.582], [3.272, 8.268, 6.497], [9.987, 6.098, 8.227], [8.67, 9.215, 6.788], [1.891, 0.118, 5.956], [8.42, 8.321, 10.829], [4.352, 3.371, 7.833], [6.092, 1.513, 12.132], [10.084, 5.055, 5.825], [0.534, 0.724, 6.66], [7.602, 6.076, 12.976], [1.067, 7.062, 6.278], [0.059, 0.136, 14.012], [6.116, 4.12, 12.333], [8.748, 9.251, 8.409], [8.274, 3.358, 5.416], [9.363, 3.619, 7.855], [5.638, 2.512, 8.422], [3.884, 3.084, 11.607], [6.081, 0.041, 11.454], [2.465, 6.52, 13.685], [0.263, 4.565, 11.354], [4.597, 10.316, 5.857], [0.81, 0.624, 8.289], [6.348, 6.304, 9.163], [2.72, 3.213, 10.492], [3.55, 7.106, 12.593], [2.168, 0.381, 9.179], [7.698, 5.417, 9.158], [6.819, 9.534, 12.515], [2.804, 4.606, 9.628], [0.249, 5.549, 17.726], [9.17, 0.093, 12.02], [3.69, 6.339, 20.152], [1.999, 0.843, 24.152], [0.785, 8.435, 19.131], [10.443, 7.471, 17.665], [3.748, 7.242, 24.583], [3.748, 10.049, 24.524], [7.247, 10.051, 24.532], [7.25, 1.992, 24.582], [3.749, 4.8, 24.529], [4.746, 0.646, 19.51], [7.188, 3.133, 20.941], [3.742, 3.474, 20.852], [8.989, 4.846, 22.576], [1.62, 0.462, 16.442], [8.998, 7.568, 22.768], [8.998, 0.846, 24.154], [5.497, 10.094, 22.57], [8.374, 3.493, 14.493], [7.336, 9.971, 20.294], [6.141, 9.726, 18.744], [9.24, 4.88, 18.886], [1.999, 6.094, 24.156], [7.416, 8.699, 17.491], [7.251, 3.154, 16.66], [8.988, 10.095, 22.57], [1.227, 2.879, 14.279], [7.247, 4.802, 24.537], [5.498, 4.846, 22.575], [5.5, 0.845, 24.155], [2.848, 8.321, 18.694], [5.326, 2.435, 20.382], [0.993, 6.484, 19.825], [3.749, 1.99, 24.582], [0.25, 3.431, 23.056], [10.482, 0.997, 17.712], [2.142, 5.035, 20.481], [1.996, 4.842, 22.573], [2.469, 0.587, 12.76], [3.751, 8.68, 23.053], [2.0, 2.316, 22.764], [5.499, 7.567, 22.77], [1.996, 10.091, 22.569], [3.164, 0.404, 18.09], [9.095, 3.647, 20.292], [0.247, 10.05, 24.521], [0.25, 7.242, 24.582], [4.653, 9.864, 17.126], [10.476, 8.943, 20.897], [0.249, 8.679, 23.052], [5.274, 8.013, 19.216], [7.249, 3.436, 23.059], [9.199, 10.461, 20.471], [7.25, 7.244, 24.584], [3.75, 3.431, 23.055], [0.468, 3.734, 20.923], [5.711, 0.255, 15.648], [0.251, 1.991, 24.581], [8.998, 6.096, 24.159], [5.501, 2.318, 22.77], [9.21, 9.166, 15.813], [8.879, 5.493, 14.519], [5.5, 6.095, 24.16], [8.999, 2.319, 22.768], [0.248, 4.8, 24.527], [1.473, 0.092, 18.995], [2.163, 1.164, 14.612], [2.113, 4.523, 18.464], [1.999, 7.565, 22.766], [9.434, 1.774, 19.518], [7.248, 8.685, 23.056], [3.125, 2.374, 17.963], [6.754, 9.086, 15.159], [1.403, 6.865, 14.77], [4.085, 1.144, 15.022], [10.021, 2.096, 12.778], [7.975, 6.962, 15.69], [7.195, 1.386, 14.853], [1.767, 6.266, 16.073], [8.085, 2.433, 15.527], [10.333, 4.387, 12.937], [3.653, 8.729, 20.961], [6.551, 1.027, 17.428], [0.789, 2.824, 17.743], [3.852, 7.813, 19.79], [7.81, 8.412, 16.057], [1.188, 8.476, 14.8], [9.78, 4.942, 16.157], [9.91, 0.775, 12.915], [9.271, 1.73, 16.189], [9.655, 9.859, 18.601], [6.571, 2.412, 17.62], [0.242, 3.09, 13.39], [5.964, 3.036, 18.613], [2.05, 3.211, 18.044]]}, "structure_after_r2SCAN": {"cell_angstrom": [10.5, 10.5, 30.0], "elements": "O Si O O O O O O O O O O O Si Si Si O O Si Si O O O O Si Si O Si Si O Si O Si O O O O Si O Si Si O O O Si O O O O O Si O O O O O O O Si O Si O Si O O Si Si Si Si O O O Hf O O Hf Hf O O O O O O O O O O O O Hf O O O Hf O Hf O O O O O O Hf O Hf O O Hf Hf Hf O O Hf O O O Hf Hf O O O O Hf O Hf Hf O Hf O Hf O Hf O O Hf Hf O O O Hf O O O Hf O O P O O O O O P O O O O P P O O B O O B B O B", "tags": "011001110001000011001101111100011001001110000010100101100001111000110011111211222221112122211112112122211122112122221122112121221122211222111212111111111111111111111111", "positions_angstrom": [[9.02, 7.674, 6.297], [8.294, 9.176, 12.225], [3.16, 6.87, 11.087], [6.569, 7.898, 8.907], [5.704, 0.952, 7.949], [3.324, 8.781, 12.744], [4.857, 6.495, 13.031], [2.658, 1.879, 9.621], [7.184, 9.766, 6.359], [5.627, 4.313, 5.731], [6.888, 3.154, 7.616], [1.326, 3.374, 11.328], [9.786, 10.264, 6.257], [10.114, 6.482, 6.635], [3.222, 9.884, 6.577], [6.782, 3.162, 5.988], [9.097, 8.51, 13.453], [-0.02, 6.542, 14.14], [4.653, 4.762, 6.997], [9.652, 3.538, 6.272], [5.831, 6.172, 10.685], [9.561, 4.231, 10.325], [3.261, 10.345, 8.129], [5.846, 2.835, 9.957], [6.127, 5.793, 12.252], [2.258, 6.144, 9.973], [2.042, 9.944, 10.498], [9.987, 9.221, 14.602], [9.175, 4.836, 8.894], [6.327, 1.685, 5.497], [5.993, 0.391, 6.425], [6.851, 10.287, 10.065], [3.003, 10.081, 11.83], [0.166, 2.249, 6.13], [3.303, 5.57, 6.572], [0.855, 5.955, 10.803], [5.41, 5.811, 7.963], [2.508, 6.942, 6.989], [4.458, 10.413, 11.188], [5.492, 2.911, 11.536], [7.632, 8.955, 9.531], [2.224, 7.022, 8.582], [3.272, 8.268, 6.497], [9.987, 6.098, 8.227], [8.67, 9.215, 6.788], [1.891, 0.118, 5.956], [8.415, 8.358, 10.84], [4.352, 3.371, 7.833], [6.157, 1.548, 12.106], [10.084, 5.055, 5.825], [0.534, 0.724, 6.66], [7.487, 6.204, 12.965], [1.067, 7.062, 6.278], [-0.12, 0.239, 14.084], [6.066, 4.166, 12.322], [8.748, 9.251, 8.409], [8.274, 3.358, 5.416], [9.363, 3.619, 7.855], [5.638, 2.512, 8.422], [3.876, 3.027, 11.606], [6.036, 0.072, 11.45], [2.389, 6.694, 13.779], [0.228, 4.563, 11.355], [4.597, 10.316, 5.857], [0.81, 0.624, 8.289], [6.348, 6.304, 9.163], [2.703, 3.213, 10.512], [3.468, 7.188, 12.639], [2.168, 0.381, 9.179], [7.698, 5.417, 9.158], [6.717, 9.505, 12.485], [2.822, 4.631, 9.681], [0.072, 5.854, 17.823], [9.045, 0.126, 12.074], [3.42, 6.757, 20.286], [1.791, 1.365, 24.263], [0.52, 8.755, 19.209], [10.277, 7.777, 17.683], [3.54, 7.763, 24.694], [3.54, 10.57, 24.635], [7.038, 10.572, 24.643], [7.042, 2.514, 24.693], [3.54, 5.321, 24.64], [4.59, 0.962, 19.663], [6.965, 3.554, 21.044], [3.55, 3.892, 20.946], [8.78, 5.368, 22.687], [1.42, 0.692, 16.556], [8.789, 8.089, 22.879], [8.789, 1.367, 24.265], [5.289, 10.616, 22.682], [8.197, 3.733, 14.573], [7.144, 10.202, 20.457], [5.971, 10.047, 18.88], [9.045, 5.182, 18.953], [1.79, 6.615, 24.267], [7.149, 8.944, 17.536], [7.052, 3.415, 16.749], [8.779, 10.616, 22.681], [1.032, 2.96, 14.325], [7.038, 5.323, 24.648], [5.289, 5.367, 22.686], [5.291, 1.366, 24.267], [2.606, 8.731, 18.818], [5.123, 2.805, 20.541], [0.755, 6.824, 19.87], [3.54, 2.511, 24.693], [0.041, 3.952, 23.167], [10.268, 1.29, 17.792], [1.921, 5.393, 20.598], [1.788, 5.363, 22.685], [2.299, 0.602, 12.834], [3.542, 9.201, 23.164], [1.791, 2.837, 22.876], [5.29, 8.088, 22.882], [1.788, 10.612, 22.68], [2.958, 0.668, 18.338], [8.877, 3.98, 20.377], [0.038, 10.571, 24.633], [0.041, 7.763, 24.693], [4.431, 10.209, 17.271], [10.27, 9.32, 20.992], [0.041, 9.2, 23.163], [5.028, 8.369, 19.305], [7.04, 3.957, 23.17], [8.986, 10.799, 20.57], [7.042, 7.765, 24.696], [3.541, 3.952, 23.167], [0.237, 4.154, 21.031], [5.481, 0.507, 15.772], [0.042, 2.512, 24.692], [8.789, 6.618, 24.27], [5.292, 2.839, 22.881], [8.95, 9.38, 15.845], [8.708, 5.723, 14.611], [5.291, 6.616, 24.271], [8.79, 2.84, 22.879], [0.039, 5.322, 24.638], [1.189, 0.431, 19.127], [1.968, 1.262, 14.692], [1.903, 4.808, 18.6], [1.79, 8.086, 22.878], [9.189, 2.106, 19.602], [7.04, 9.206, 23.167], [2.895, 2.635, 18.165], [6.488, 9.337, 15.207], [1.261, 6.975, 14.814], [3.89, 1.348, 15.035], [9.828, 2.171, 12.818], [7.711, 7.204, 15.704], [6.935, 1.664, 14.947], [1.599, 6.402, 16.135], [7.863, 2.683, 15.609], [10.236, 4.44, 12.905], [3.45, 9.176, 21.053], [6.388, 1.288, 17.544], [0.577, 3.117, 17.83], [3.62, 8.216, 19.918], [7.539, 8.647, 16.104], [0.977, 8.574, 14.878], [9.552, 5.25, 16.266], [9.743, 0.849, 12.97], [9.052, 1.963, 16.24], [9.388, 10.17, 18.678], [6.389, 2.676, 17.734], [0.062, 3.167, 13.419], [5.787, 3.295, 18.73], [1.83, 3.49, 18.19]]}, "run_times": ["melt and quench of 2 cells with the learned potential PET-MAD, 64 runs (168 atoms): 2,124 to 6,098 s each on 4 vCPUs (AMD EPYC, Intel Xeon).", "r²SCAN relaxation, 128 runs (168 atoms): 118 to 1,279 s each on 16 vCPUs (AMD EPYC, Intel Xeon).", "HSE06 single point, 4 runs (168 atoms): 417 to 1,063 s each on 16 vCPUs (AMD EPYC, Intel Xeon)."]}